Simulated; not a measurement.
{"formula": "Li2In2GeSe6", "space_group": "Cc", "property": "an insulator's quasiparticle gap, as photoemission measures it", "method": {"name": "a repeat of G₀W₀, starting from the crystal as relaxed in r²SCAN+rVV10", "program": "VASP 6.6.1", "settings": {"start": "r²SCAN"}, "as_run": ["G₀W₀ was repeated only on a coarser k-mesh and with the smaller bases, with no estimate of the repeat's own error. The corrections for finer meshes and for the largest basis are our DFT code's in both results, and are unchecked."], "by_quantity": ["band gap, least direct gap: G₀W₀ from r²SCAN"], "the_first_calculation_in_general": "One step of many-body perturbation theory corrects a starting functional's band edges for screened exchange and correlation. Excitons, phonons and spin–orbit coupling, which usually lower absorption edges, are left out. Started from r²SCAN it averaged 0.1 eV above 24 simple solids' measured gaps, and started from HSE06 0.3, scattering by 0.2. From r²SCAN, shallow filled d levels left gaps too narrow, by 1.4 eV in CuCl and 0.5 in ZnO, probably partly because our basis is incomplete. Our DFT code calculates the quasiparticle levels. Our own scripts extrapolate them in plane waves and k-points, interpolate the corrections onto the crystal's denser bands, and for heavy atoms may estimate spin–orbit coupling from its effect in r²SCAN."}, "notes": ["VASP repeated G₀W₀ from r²SCAN on the ground state's structure, with its own PAW files, on 1 k-point. VASP also repeated the runs that extrapolate the basis, up to a cutoff of 165 eV in the screening, on a coarse mesh. The corrections for finer meshes and higher cutoffs are our DFT code's."], "caution": "Some of these results are doubtful; see the notes after them.", "structure": {"cell": {"a": 12.762, "b": 7.449, "c": 12.694, "beta": 110.04}, "sites": [["Li", "4a", 0, 0.1005, 0], ["Li", "4a", 0.211, 0.2947, 0.6676], ["In", "4a", 0.0234, 0.4068, 0.3142], ["In", "4a", 0.3458, 0.0702, 0.0102], ["Ge", "4a", 0.275, 0.2336, 0.2517], ["Se", "4a", 0.0182, 0.2549, 0.4971], ["Se", "4a", 0.1965, 0.2623, 0.0577], ["Se", "4a", 0.2031, 0.9775, 0.3061], ["Se", "4a", 0.2299, 0.4859, 0.3371], ["Se", "4a", 0.3972, 0.2301, 0.6235], ["Se", "4a", 0.4684, 0.2491, 0.3031]], "relaxed_in": "r²SCAN+rVV10", "starting_structure": "a measured one from the Crystallography Open Database"}, "values": {"band_gap_by_G₀W₀_from_r²SCAN_in_eV": 2.75, "least_direct_gap_by_G₀W₀_from_r²SCAN_in_eV": 2.75, "excess_of_the_least_direct_gap_over_the_band_gap_by_G₀W₀_from_r²SCAN_in_eV": 0}, "notes_on_the_results": {"notes": ["Band gap by G₀W₀: 2.75 eV with VASP's runs in place of those of our DFT code, against 2.71 from our DFT code alone.", "G₀W₀ was repeated only on a coarser k-mesh and with the smaller bases, with no estimate of the repeat's own error. The corrections for finer meshes and for the largest basis are our DFT code's in both results, and are unchecked."]}, "run_times": {"this_calculation": ["VASP, G₀W₀@r²SCAN quasiparticle energies with their ground state (22 atoms, 1 k-point, 1,504 bands, 100 eV screening cutoff): 27 min on 16 vCPUs (AMD EPYC).", "VASP, G₀W₀@r²SCAN quasiparticle energies with their ground state, 2 runs (22 atoms, 1 k-point): 16 min (1,620 bands, 105 eV screening cutoff) and 26 min (2,940 bands, 165 eV screening cutoff) on 60 vCPUs (AMD EPYC).", "Together these used 49 vCPU-hours."]}}